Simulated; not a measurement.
{"formula": "RbBa2AcF8", "space_group": "I-4m2", "property": "effective masses", "method": {"name": "r²SCAN without spin–orbit coupling or phonons, as the bare bands' conductivity masses, averaged over each edge's carriers at 300 K", "program": "The DFT code and BoltzTraP2 26.3.1"}, "notes": ["A carrier's mass is the harmonic mean over directions.", "The distance to the next band is the least at one k-point, among the states within 0.1 eV of the edge.", "Spin–orbit coupling on its heavy atoms can change the masses markedly.", "Coordinates of k are in the reciprocal axes of the conventional cell.", "The remaining notes are on the crystal's structure and ground state.", "The gap of a halide in r²SCAN is typically 25 to 35% too narrow, by our tests."], "caution": "Some of these results are doubtful; see the notes after them.", "values": {"electron_mass_mₑ": 0.55, "electron_masses_by_direction_mₑ": {"in the ab plane": 0.56, "along c": 0.53}, "electron_density_of_states_mass_mₑ": 0.54, "effective_density_of_conduction_states_at_300_K_per_cm3": 9.9e+18, "conduction_bottom_at": "Γ", "distance_to_the_next_conduction_band_eV": 0.67, "hole_mass_mₑ": 15, "hole_masses_by_direction_mₑ": {"in the ab plane": 12, "along c": 26}, "hole_density_of_states_mass_mₑ": 19, "effective_density_of_valence_states_at_300_K_per_cm3": 2.1e+21, "valence_top_at": "near k = (0.4, 0, 0.05)", "distance_to_the_next_valence_band_eV": 0.0}, "structure": {"cell": {"a": 6.155, "c": 12.437}, "sites": [["Rb", "2a", 0, 0, 0], ["Ba", "2b", 0, 0, 0.5], ["Ba", "2c", 0, 0.5, 0.25], ["Ac", "2d", 0, 0.5, 0.75], ["F", "16j", 0.2299, 0.2511, 0.6347]], "relaxed_in": "r²SCAN", "starting_structure": "a calculated one from the Alexandria database"}, "ground_state": {"method": "r²SCAN", "program": "dft", "energy_above_hull_meV_per_atom": 11, "magnetic_order": "none"}, "notes_on_the_results": {"on_the_method": {"known_error": "We have no test on bands as narrow as its holes', whose masses depend strongly on the functional, and whose real carriers often hop as small polarons, while in our tests the electrons' masses of 12 semiconductors were 8% off HSE06's."}}, "run_times": {"this_property": ["r²SCAN single point with band energies, 3 runs (12 atoms, 36 k-points): from 9 s (bands at 1 k-point) to 33 s (bands at 51 k-points) on 4 vCPUs, summing to 62 s.", "r²SCAN single point with band energies, 3 runs (12 atoms, 36 k-points): from 28 s (bands at 140 k-points) to 32 s (bands at 320 k-points) on 16 vCPUs, summing to 89 s.", "BoltzTraP2, band interpolation and Boltzmann transport (12 atoms, 14 bands, 185 irreducible k-points): 7 s on 4 vCPUs (Intel Xeon).", "Together these used 28 vCPU-minutes."]}}